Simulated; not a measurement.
{"formula": "BaTiO3", "space_group": "P4mm", "property": "the gap, split-off energies, and Rashba and valley splittings of an insulator", "method": {"name": "a study of the band edges with spin–orbit coupling, starting from the crystal as relaxed in r²SCAN", "program": "dft", "settings": {"functional": "r2SCAN"}, "run_in": "r²SCAN with spin–orbit coupling", "as_run": ["The DFT code calculated the crystal again in r²SCAN with spin–orbit coupling, self-consistently and with no atom moved."], "in_general": "The DFT code finds the band edges self-consistently with spin–orbit coupling, on the ground state's structure. A Rashba or other linear coefficient is half the slope at which the spins' branches part, from where time reversal joins them. In r²SCAN, split-off energies lie typically 5% under the measurements in Carrier and Wei (arXiv:cond-mat/0403409). One giant Rashba splitting matches Sakano's photoemission (arXiv:1205.3005). The gaps are too narrow. The DFT code gives the levels and spins. Our own scripts take their differences and slopes, and take the crystal field out of a split-off energy by Hopfield's model."}, "notes": ["The DFT code calculated the crystal again in r²SCAN with spin–orbit coupling, self-consistently and with no atom moved."], "structure": {"cell": {"a": 3.972, "c": 4.113}, "sites": [["Ba", "1a", 0, 0, 0], ["Ti", "1b", 0.5, 0.5, 0.4819], ["O", "1b", 0.5, 0.5, 0.0391], ["O", "2c", 0.5, 0, 0.5221]], "relaxed_in": "r²SCAN", "starting_structure": "a measured one from the Crystallography Open Database"}, "values": {"band_gap_with_spin–orbit_coupling_in_r²SCAN_in_eV": 2.23, "split-off_energy_of_the_valence_edge_in_r²SCAN_in_eV": null, "spin_splitting_at_the_valence_edge_in_r²SCAN_in_meV": 0, "linear_coefficient_of_the_valence_edge's_spin_splitting_in_r²SCAN_in_eV_Å": 0.0, "share_of_Rashba's_pattern_in_the_valence_edge's_spins_in_r²SCAN_in_%": 0, "share_of_the_valence_edge's_spins_on_one_axis_in_r²SCAN_in_%": null, "overall_share_of_the_valence_edge's_spins_on_one_axis_in_r²SCAN_in_%": null, "split-off_energy_of_the_conduction_edge_in_r²SCAN_in_eV": null, "spin_splitting_at_the_conduction_edge_in_r²SCAN_in_meV": 0, "linear_coefficient_of_the_conduction_edge's_spin_splitting_in_r²SCAN_in_eV_Å": 0.01, "share_of_Rashba's_pattern_in_the_conduction_edge's_spins_in_r²SCAN_in_%": 0, "share_of_the_conduction_edge's_spins_on_one_axis_in_r²SCAN_in_%": null, "overall_share_of_the_conduction_edge's_spins_on_one_axis_in_r²SCAN_in_%": null, "valley_splitting_of_the_valence_edge_in_r²SCAN_in_meV": 0}, "notes_on_the_results": {"notes": ["Band gap with the coupling: 2.23 eV, indirect, from A to Γ, against 2.23 eV without it.", "Without the coupling, neither edge is a threefold level that lies clear of the other bands, so no split-off energy is given.", "Spins at the valence edge: the band's two branches lie within 1 meV of each other. Near A they have no splitting that is linear in k, or one with a coefficient under 0.05 eV Å.", "Spins at the conduction edge: the band's two branches lie within 1 meV of each other. Near Γ they have no splitting that is linear in k, or one with a coefficient under 0.05 eV Å."]}, "run_times": {"this_calculation": ["r²SCAN+SOC single point with band energies (5 atoms, 128 k-points, with a search for the band edges over many further k-points): 55 s on 4 vCPUs (Intel Xeon)."]}}